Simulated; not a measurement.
{"formula": "YSc2AuO", "space_group": "P4/mmm", "property": "electric field gradients and quadrupole couplings", "method": {"name": "r²SCAN", "program": "dft", "known_error": "These runs use's own PAW data, which differ from the ground state's."}, "notes": ["The gradients are for atoms at rest. Vzz is the tensor's principal value of largest size. A coupling is the size of eQVzz/h, for the isotope's tabulated quadrupole moment Q (Stone, IAEA, INDC(NDS)-0833, 2021).", "Spin–orbit coupling is left out, which can move the gradients at and beside Au. In our tests it moved some heavy elements' by next to nothing, and Bi's in Bi₂Se₃ by over half."], "caution": "Some of these results are doubtful; see the notes after them.", "structure": {"cell": {"a": 4.389, "c": 4.658}, "sites": [["Y", "1a", 0, 0, 0], ["Sc", "2e", 0, 0.5, 0.5], ["Au", "1c", 0.5, 0.5, 0], ["O", "1b", 0, 0, 0.5]], "relaxed_in": "r²SCAN", "starting_structure": "a calculated one from the Alexandria database"}, "values": {"sites": {"Y": {"Vzz_1e21_V_per_m2": 0.57, "asymmetry": 0.0}, "Sc": {"Vzz_1e21_V_per_m2": -1.78, "asymmetry": 0.62, "isotope": "45Sc", "quadrupole_coupling_size_MHz": 9.48, "highest_NQR_line_MHz": 1.95}, "Au": {"Vzz_1e21_V_per_m2": -1.08, "asymmetry": 0.0, "Vzz_axis": "along c", "isotope": "197Au", "quadrupole_coupling_size_MHz": 14.3, "highest_NQR_line_MHz": 7.13}, "O": {"Vzz_1e21_V_per_m2": -0.79, "asymmetry": 0.0, "isotope": "17O", "quadrupole_coupling_size_MHz": 0.491, "highest_NQR_line_MHz": 0.147}}}, "ground_state": {"method": "r²SCAN", "program": "dft", "energy_above_hull_meV_per_atom": 91, "magnetic_order": "none"}, "notes_on_the_results": {"notes": ["By Löwdin's projections in the DFT code, Au's d orbitals hold 9.52 electrons, and dxy + dx²−y² − (dxz + dyz)/2 − dz² is 0.00, with z along the axis of Vzz. These counts move charge from anions to cations, so they compare only between sites with like neighbours, and to about 0.03 electron. A positive imbalance makes Vzz more positive, but uneven p orbitals, which aren't counted, often outweigh it.", "The gradient at Au is less sure than the known error says. Those of linear gold(I) were 11 to 38% too small, and those of square-planar gold(III) up to 1.9 mm/s off, most of all where the measured one is near zero.", "At Y, Sc and O, a coarser mesh of k-points may change the gradient by up to a quarter, or by 0.04 × 10²¹ V/m² where it is small."]}, "run_times": {"this_property": ["r²SCAN single point with electric field gradients (5 atoms, 4,312 k-points): 24 s on 4 vCPUs (Intel Xeon).", "r²SCAN single point with electric field gradients on a coarser k-mesh as a check (5 atoms, 2,000 k-points): 14 s on 4 vCPUs (Intel Xeon).", "r²SCAN single point (5 atoms, 972 k-points): 20 s on 4 vCPUs (Intel Xeon).", "Together these used 3.9 vCPU-minutes."]}}